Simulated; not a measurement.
{"formula": "CaZnOS", "space_group": "Pca2_1", "property": "Bader charges", "method": {"name": "r²SCAN, with Bader's analysis of the density", "program": "our DFT code", "known_error": "In our tests on over 100 crystals, our DFT code's and VASP's mean charges of an element differed by 0.01 e in the median, and by about 0.3 e at most, in perchlorates, where our DFT code's match a calculation with all the electrons."}, "notes": ["A Bader charge is not an oxidation state: in a salt it's usually smaller, and in an alloy it also counts how the atoms share the space.", "Our own script averages the atoms' charges, and gives any maximum of the density on a bond between two like atoms of a non-metal or metalloid to those atoms.", "The remaining notes are on the crystal's structure and ground state.", "The gap in r²SCAN is typically 20 to 30% too narrow, by our tests."], "values": {"mean_charges_e": {"Ca": 1.54, "Zn": 1.2, "O": -1.32, "S": -1.41}, "mean_basin_volumes_Å3": {"Ca": 13.0, "Zn": 11.6, "O": 14.7, "S": 31.4}}, "structure": {"cell": {"a": 5.793, "b": 8.725, "c": 5.595}, "sites": [["Ca", "4a", 0.0007, 0.171, 0], ["Zn", "4a", 0.098, 0.5785, 0.0876], ["O", "4a", 0.0905, 0.5784, 0.4432], ["S", "4a", 0.007, 0.1616, 0.4994]], "relaxed_in": "r²SCAN", "starting_structure": "a calculated one from the Open Quantum Materials Database"}, "ground_state": {"method": "r²SCAN", "program": "our DFT code", "energy_above_hull_meV_per_atom": 53, "magnetic_order": "none"}, "notes_on_the_results": {"notes": ["The remaining notes are on the crystal's structure and ground state.", "Another structure of this formula, one from the Materials Project in space group P6_3mc, lies 48 meV per atom below the crystal."]}, "run_times": {"this_property": ["Our DFT code, r²SCAN single point with Bader charges (16 atoms, 150 k-points): 60 s on 4 vCPUs (Intel Xeon)."]}}